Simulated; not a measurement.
{"formula": "Pt2SeS3", "space_group": "C2/m", "property": "orbital make-up of the electronic states", "method": {"name": "r²SCAN+rVV10, with Löwdin's projections of the states", "program": "our DFT code", "known_error": "In our tests on 61 crystals, our DFT code and VASP agreed within 0.05 eV on a centre and 1 point on a share nine times in ten, but another choice of orbitals often changes a share by 10 to 60% of itself, and typically moves a centre by 0.1 eV, or by 0.3 for an early metal's d and 0.7 for a metal's p."}, "notes": ["Our DFT code projects the states on free atoms' orbitals, made orthogonal by Löwdin's method, and our own script averages over energy, so counts and shares are approximate.", "A shell's centre is the mean energy of the middle 80% of its filled states, over all its element's atoms, and its marks are the means around their 10% and 90% points. Its count includes its share of the bonds, so a formally empty shell has one too.", "Energies are from the valence-band top, and states are counted down to −12 eV, or −17 for Se 4p and S 3p. A shell may have gaps between its marks, so its centre is a mean and needn't be a level. Weight in a distant band can pull a mark far out, and the centre too.", "The shares of the highest filled and the lowest empty state are means over any states that are degenerate with them. Those within 0.3 eV can differ, since a flatter band nearby can outweigh that state.", "The rest of the states lies in shells that aren't named, such as most elements' outer s, or in no orbital, as between the atoms. Most metals' empty p shells aren't projected on, so their neighbours' counts and shares take in part of that weight.", "These states are calculated without spin–orbit coupling, which would split Pt 5d and Se 4p."], "caution": "The crystal's structure or ground state is in some doubt; see the notes after the results.", "values": {"filled_shells": {"Pt 5d": {"electrons_per_atom": 8.3, "centre_eV": -4.01, "lower_mark_eV": -6.1, "upper_mark_eV": -1.5}, "Se 4p": {"electrons_per_atom": 4.3, "centre_eV": -3.24, "lower_mark_eV": -6.2, "upper_mark_eV": -0.7}, "S 3p": {"electrons_per_atom": 4.4, "centre_eV": -3.38, "lower_mark_eV": -6.3, "upper_mark_eV": -0.8}}, "shares_within_0.3_eV_of_the_valence_band_top_percent": {"S 3p": 59, "Se 4p": 24, "Pt 5d": 15, "the rest": 2}, "shares_within_0.3_eV_of_the_conduction_band_bottom_percent": {"S 3p": 37, "Pt 5d": 35, "Se 4p": 18, "the rest": 10}, "shares_of_the_highest_filled_state_percent": {"S 3p": 53, "Se 4p": 34, "Pt 5d": 12, "the rest": 2}, "shares_of_the_lowest_empty_state_percent": {"S 3p": 35, "Pt 5d": 35, "Se 4p": 21, "the rest": 9}}, "structure": {"cell": {"a": 15.162, "b": 3.567, "c": 12.349, "beta": 131.97}, "sites": [["Pt", "4i", 0.2466, 0, 0.121], ["Pt", "4i", 0.2524, 0, 0.625], ["Se", "4i", 0.1252, 0, 0.1906], ["S", "4i", 0.1465, 0, 0.7059], ["S", "4i", 0.3602, 0, 0.5471], ["S", "4i", 0.3606, 0, 0.0514]], "relaxed_in": "r²SCAN+rVV10", "starting_structure": "a calculated one from the Alexandria database"}, "ground_state": {"method": "r²SCAN+rVV10", "program": "our DFT code", "energy_above_hull_meV_per_atom": 17, "magnetic_order": "none"}, "notes_on_the_results": {"notes": ["The remaining notes are on the crystal's structure and ground state.", "At its size, the gap in r²SCAN+rVV10 is typically 20 to 40% too narrow, by our tests, and can be under half the real one."]}, "run_times": {"this_property": ["Our DFT code, r²SCAN+rVV10 single point with density of states (12 atoms, 9×9×9 k-mesh, 16×16×16 k-mesh for the density of states): 1.8 min on 16 vCPUs (AMD EPYC)."]}}